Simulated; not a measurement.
{"formula": "Li3CrU3S8", "space_group": "R-3m", "property": "magnetic ground state among collinear orders", "method": {"name": "r²SCAN", "program": "dft", "known_error": "On compounds of Ce, Yb and the actinides in our tests, it told rightly whether a magnet has a net moment or is an antiferromagnet in 29 of 41, and gave moments to 30 of 43 that have no magnetic order. Its competing phases and elements may have used any of our builds. Put on one zero, their energies agreed within 0.13 meV per atom in nine of ten, but about one magnetic run in fifty ended in another state."}, "notes": ["The moments are spins alone, and a site's is that within a sphere whose radius is about 0.4 of its atom's shortest bond.", "A label such as S1 counts that element's sites, in the structure's order.", "The values with spin–orbit coupling rest on a further run, with no atom moved and the spins started along c. All the others leave it out. A small change in an actinide's spin doesn't show that the coupling matters little.", "The polarisation is averaged over about 0.1 eV.", "A partly filled 5f shell has several states in r²SCAN, and a calculation can end in one that is up to 0.1 eV per atom above the lowest, with another gap and another ranking of the magnetic orders.", "The moments on uranium are the spins alone, without the orbital moment, which opposes the spin and is usually as large or larger. The real moments on uranium, and their order, may be quite different, or they may vanish.", "Without a U, r²SCAN can turn an insulating sulfide or selenide with moments into a metal, as r²SCAN did GaV₄S₈ in our tests, though most such metals had no gap in HSE06 either.", "r²SCAN can give a metal moments that are too large, or that the real one lacks, and can choose the wrong order."], "caution": "Some of these results are doubtful; see the notes after them.", "structure": {"cell": {"a": 7.775, "c": 18.402}, "sites": [["Li", "9d", 0.5, 0, 0.5], ["Cr", "3a", 0, 0, 0], ["U", "9e", 0.5, 0, 0], ["S", "6c", 0, 0, 0.2474], ["S", "18h", 0.1521, 0.8479, 0.0787]], "relaxed_in": "r²SCAN", "starting_structure": "a calculated one from the Alexandria database"}, "values": {"magnetic_order": "ferromagnetic", "kind_of_order_is_decided_in_this_method": false, "net_moment_μB_per_formula_unit": 11.0, "magnetisation_T": 0.4, "site_moments_μB": {"Cr": 2.96, "U": 2.3, "S1": -0.04, "S2": -0.06}, "spin_polarisation_at_fermi_level_percent": 100, "whole_band_gap_of_the_insulating_spin_eV": 2.73, "with_spin_orbit": {"sizes_of_spin_moments_μB": {"Cr": 2.98, "U": 2.15}, "net_spin_moment_μB_per_formula_unit": 10.65}, "without_it_on_the_same_k_points": {"sizes_of_spin_moments_μB": {"Cr": 2.96, "U": 2.29}, "net_spin_moment_μB_per_formula_unit": 11.0}, "list_of_orders": [{"order": "parallel spins", "energy_meV_per_magnetic_atom": 0}, {"order": "spins opposed in none of the Cr–U pairs at 3.89 Å and all at 6.53 Å", "energy_meV_per_magnetic_atom": 1.9}, {"order": "Cr opposed to U (spins opposed in all of the Cr–U pairs at 3.89 Å and all at 6.53 Å)", "energy_meV_per_magnetic_atom": 22}, {"order": "spins opposed in all of the Cr–U pairs at 3.89 Å and none at 6.53 Å", "energy_meV_per_magnetic_atom": 25}]}, "ground_state": {"method": "r²SCAN", "program": "dft", "energy_above_hull_meV_per_atom": 53}, "notes_on_the_results": {"notes": ["By their coarse meshes of k-points, the list's energies can be several meV off.", "The magnetic order is undecided, since the lowest states are too close to rank with confidence. One of them has opposed spins and no net moment, and the values are for another.", "This is the lowest state found from ten collinear starts. The list's distances and energies, per Cr or U atom, are from rougher runs with fewer k-points, on the structure relaxed from parallel spins. With the full k-points, and relaxed only where that promised a gain, the best other state lies 1.0 meV per Cr or U atom higher. The list leaves out further states, from +49 up.", "The Cr ions lie on a symmetry axis and, by a rough count from the net moment, may have their d level partly filled, and no run started from a Jahn–Teller distortion that alternates from ion to ion. So r²SCAN could have missed a gap that needs such a distortion, or an order of the orbitals or charges.", "It is a half-metal, with its gap in the minority spin. r²SCAN puts the filled 5f levels of uranium too high and the empty ones too low, which can close a gap, and then makes its magnetic order and spin polarisation unreliable."]}}